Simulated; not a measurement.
{"formula": "La2Ru3B5", "space_group": "C2", "property": "plasma frequency and Fermi velocity", "method": {"name": "r²SCAN", "program": "The DFT code and BoltzTraP2 26.3.1", "known_error": "In our tests on 28 metals, its plasma frequencies missed the measured ones by 13% in the median and were mostly too high, most of all in the magnets Fe and FeSn, at 1.7 and 2.6 times the measured."}, "notes": ["BoltzTraP2 interpolated the bands from 414 irreducible k-points. The sums over the Fermi surface are at 300 K, without spin–orbit coupling. The plasma frequency is Drude's, unscreened. All electrons are taken to have one mean free path λ, which isn't calculated. Correlations that make electrons heavier are left out."], "structure": {"cell": {"a": 10.798, "b": 4.078, "c": 8.128, "beta": 126.13}, "sites": [["La", "4c", 0.1737, 0, 0.7629], ["Ru", "2a", 0, 0.2079, 0], ["Ru", "4c", 0.1316, 0.4874, 0.4072], ["B", "2b", 0, 0.4901, 0.5], ["B", "4c", 0.0215, 0.7201, 0.1184], ["B", "4c", 0.1407, 0.9986, 0.3152]], "relaxed_in": "r²SCAN", "starting_structure": "a calculated one from the Alexandria database"}, "values": {"plasma_frequency_eV": 1.99, "rms_fermi_velocity_1e5_m_per_s": 2.03, "resistivity_times_mean_free_path_1e-16_ohm_m2": 30.6, "lowest_plasma_frequency_eV": 1.24, "highest_plasma_frequency_eV": 2.66, "resistivity_times_mean_free_path_along_best_axis_1e-16_ohm_m2": 21.2, "resistivity_times_mean_free_path_along_worst_axis_1e-16_ohm_m2": 59.6}, "ground_state": {"method": "r²SCAN", "program": "dft", "energy_above_hull_meV_per_atom": 42, "magnetic_order": "none"}, "notes_on_the_results": {"notes": ["The plasma frequency is 2.66 eV at 2° from a, 1.82 along b and 1.24 at 2° from the normal to the ab plane, with a root mean square of 1.99. On their own k-mesh, these sums have 0.53 states per eV and atom at the Fermi level.", "The resistivity times λ is 21.2 × 10⁻¹⁶ Ω m² along a, 29.4 along b and 59.6 normal to the ab plane, with a harmonic mean of 30.6."]}, "run_times": {"this_property": ["r²SCAN single point with band energies, 3 runs (10 atoms, 300 k-points): from 14 s (bands at 164 k-points) to 18 s (bands at 320 k-points) on 16 vCPUs (AMD EPYC), summing to 47 s.", "BoltzTraP2, band interpolation and Boltzmann transport, 2 runs (10 atoms, 3 bands): 2 s (164 irreducible k-points) and 2 s (414 irreducible k-points) on 4 vCPUs (Intel Xeon).", "Together these used 13 vCPU-minutes."]}}